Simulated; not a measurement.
{"formula": "VMoCr2", "space_group": "Fm-3m", "property": "magnetic ordering temperature, exchange couplings and magnons", "method": {"name": "r²SCAN linear response, with a classical Monte Carlo", "program": "The DFT code and UppASD 6.0.2"}, "notes": ["The spins are turned slightly, with all the electrons free to relax, and the energy is mapped on E = −Σ J e·e over pairs of unit vectors, so a positive J favours parallel spins.", "The Curie–Weiss temperature is much rougher than an ordering temperature, and can have the wrong sign where couplings compete.", "A coupling's neighbours are the number of such pairs that an atom of its first site has, on average.", "The remaining notes are on the crystal's structure and ground state.", "r²SCAN puts the magnetic metals Cr, Fe and Co too low in energy beside many of their compounds, so one that has been made can seem unstable, most of all where that element is among its competing phases.", "r²SCAN can give a metal moments that are too large, or that the real one lacks, and can choose the wrong order."], "caution": "Some of these results are doubtful; see the notes after them.", "structure": {"cell": {"a": 5.959}, "sites": [["V", "4a", 0, 0, 0], ["Mo", "4b", 0.5, 0.5, 0.5], ["Cr", "8c", 0.25, 0.25, 0.25]], "relaxed_in": "r²SCAN", "starting_structure": "a calculated one from the Alexandria database"}, "values": {"curie_temperature_K": 1250, "mean_field_temperature_K": 1760, "curie_weiss_temperature_K": -1900, "model_keeps_the_order": true, "magnon_bandwidth_meV": 1040, "mean_spins_with_what_they_induce_μB": {"V": 1.1, "Cr": 0.9}, "chief_couplings": [{"pair": "V–Cr", "distance_Å": 2.58, "neighbours": 8, "spins": "opposed", "J_meV": -80.8}, {"pair": "V–Cr", "distance_Å": 4.94, "neighbours": 24, "spins": "opposed", "J_meV": -2.1}, {"pair": "Cr–Cr", "distance_Å": 2.98, "neighbours": 6, "spins": "parallel", "J_meV": 5.5}, {"pair": "Cr–Cr", "distance_Å": 4.21, "neighbours": 12, "spins": "parallel", "J_meV": -2.6}, {"pair": "Cr–Cr", "distance_Å": 5.16, "neighbours": 4, "spins": "parallel", "J_meV": 9.2}, {"pair": "Cr–Cr", "distance_Å": 5.16, "neighbours": 4, "spins": "parallel", "J_meV": -4.1}, {"pair": "V–V", "distance_Å": 4.21, "neighbours": 12, "spins": "parallel", "J_meV": -7.4}]}, "ground_state": {"method": "r²SCAN", "program": "dft", "energy_above_hull_meV_per_atom": 115, "magnetic_order": "ferrimagnetic"}, "notes_on_the_results": {"notes": ["In this calculation it is a metal. The moment on Mo (0.62 μB) counts as induced, and not as a spin. Induced moments are by Hirshfeld's partitioning.", "All of one atom's couplings add up to: V +544, Cr +404 meV. In such a sum each counts as positive where it favours this order. The model fades them out between 12 and 24 Å, and each sum is of the faded ones, though the chief couplings are given whole. In the model, parallel spins lie 451 meV per spin above this order, with the structure held.", "In the model this order is stable against every small turn, so no spiral, canting or other order lies lower.", "Moments this small change their size as they turn, which the model leaves out, so the temperatures may be wrong by a factor of two or more. In a ferrimagnet the Curie–Weiss temperature describes only the susceptibility far above the transition, and says little about the transition itself.", "The magnons are from linear spin-wave theory without anisotropy, and the stiffness D of ħω = Dq² is 3120 meV Å². That is an exchange stiffness A of 16 pJ/m. But the long waves depend too much on distant couplings for that to be given as a value. The higher magnons would be broadened by the electrons' spin flips. The model holds these small moments at a fixed size, so its magnons may be far off.", "The response is on a k-mesh of 1,728 points, with a smearing of 0.1 eV.", "A metal's distant couplings converge slowly. In our test on 142 metals of up to 16 atoms, by the force theorem, a k-mesh 1.5 times as fine, with the couplings faded out by 36 Å, changed the mean-field temperature by a median 1%. It changed those stiffnesses and magnon speeds that we would give as values by a median 3%, and one in ten by over 14%, and it reversed the order's stability against small turns in 9 of the metals."]}, "run_times": {"this_property": ["r²SCAN single point (4 atoms, 7×7×7 k-mesh, spin-polarised, light settings): 6 s on 4 vCPUs (AMD EPYC).", "r²SCAN single point with exchange couplings (4 atoms, 12×12×12 k-mesh, spin-polarised): 4.3 min on 4 vCPUs (Intel Xeon).", "UppASD, classical Heisenberg Monte Carlo temperature scan with the model's ground state and spin waves (3 spins and 4,910 couplings per cell, supercells of some thousands of spins): 12 min on 4 vCPUs (AMD EPYC).", "Together these used 68 vCPU-minutes."]}}